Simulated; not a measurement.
{"material": "P6/mmm LaGa₂(10-11) on Pm-3m LuPd(110)", "family": "joints between two conductors", "design": {"substrate": "LuPd", "film": "LaGa2", "fit": 1}, "method": "One abrupt interface between two stoichiometric slabs in vacuum, at 0 K, with the film strained to the substrate. Indices are on the axes of each space group's standard setting. Each crystal was relaxed beforehand in r²SCAN+rVV10 in VASP. The learned potential PET-MAD ranked its faces and endings, and with D3 chose the arrangement, and but for magnetic metals and some other magnets set the film's thinning and inner displacements and each slab's far face, which DFT holds as they are. r²SCAN+rVV10 in our DFT code (PAW, 480 eV, dipole correction) relaxed up to 6 Å on each side of the interface, and the same atoms of each slab alone, for up to three pairs of endings. The values are those of the pair with the highest work of separation less the cost of its two cuts, which is the potential's less what the bare slabs gain in DFT.", "check_against_measurements": {"summary": "The works were compared with published values for 30 pairs. The 6 pairs of solid elements, whose values rest on estimated surface energies, were 0.27 J/m² off (root mean square), but the 24 of a metal on a carbide, nitride or boride, mostly measured as liquid drops and then raised by 28% (the median by which the solid metals' calculated surface energies exceed their liquids' measured surface tensions), were 1.3 J/m² too high on average, and their differences hardly beat predicting none (1.15 against 1.26 J/m²). The work functions of 41 faces, nearly all of elements, were 0.31 eV off, and 0.11 eV too low on average. Works between other compounds, and the distance, are unchecked. About a fifth of the library was added after this comparison: most of its magnets, ordered alloys and semimetals, every crystal of over 24 atoms, and those with Pr, Nd or a noble gas.", "properties": {"work of separation": {"bar": "missed, with an error in a change of 1.18 J/m², against a bar of 0.45 and 1.44 for predicting no change", "least_change_taken_as_resolved": "1.45 J/m²"}, "contact potential": {"bar": "missed, with an error in a change of 0.41 eV, against a bar of 0.30 and 0.82 for predicting no change", "least_change_taken_as_resolved": "0.45 eV"}}}, "known_limit": "Where our DFT code holds a lanthanide's 4f shell in the core, it uses pslibrary's PAW files with an added f projector. That projector was set by agreement with VASP, so a repeat in VASP isn't wholly independent.", "warnings": ["The 4f electrons of Lu are held in the core, as for a trivalent atom, by pslibrary's PAW files with an added f projector that was set by agreement with VASP.", "Nothing tests how far the two crystals would react in time, or whether this interface could be grown. Other faces, endings or oxygen contents can give very different values."], "substrate": {"formula": "LuPd", "space_group": "Pm-3m", "lattice_lengths_A": [3.395, 3.395, 3.395], "face": "(110)", "cells_in_the_ending": 1, "outer_planes_before_relaxing": "LuPd, LuPd at 2.4 Å", "on_the_relaxed_bare_face": "each element's outermost atom lies at a depth of 0.0 Å for Lu and 0.3 Å for Pd", "bare_work_function_eV": 3.54}, "film": {"formula": "LaGa2", "space_group": "P6/mmm", "lattice_lengths_A": [4.283, 4.283, 4.457], "face": "(10-11)", "cells_in_the_ending": 1, "outer_planes_before_relaxing": "Ga, La at 0.5 Å, Ga at 1.0 Å, Ga at 2.9 Å", "on_the_relaxed_bare_face": "each element's outermost atom lies at a depth of 0.0 Å for Ga and 0.3 Å for La", "note": "The lattice lengths are the unstrained crystal's, and the bare levels the strained film's.", "bare_work_function_eV": 3.67}, "fit": "4 cells of LaGa₂(10-11) on 6 of LuPd(110), with [1-210] along [1-12], in 97.8 Å² and 120 atoms; the film is strained by +1.4% and −2.9% in the plane and +0.6% along its normal", "values": {"work_of_separation_J_per_m2": 1.93, "shortest_distance_across_A": 2.58, "contact_potential_eV": 0.14}, "standard_errors": {}, "definitions": {"work_of_separation_J_per_m2": "The energy to part the interface into two relaxed slabs, with the film still strained.", "shortest_distance_across_A": "The shortest distance between an atom of the substrate and one of the film.", "contact_potential_eV": "The film's work function less the substrate's, on the bare faces that join."}, "search": ["the learned potential PET-MAD, with D3's dispersion, relaxed 32 placings, and has a work of separation of 2.15 J/m² for this one", "LuPd ends, before relaxing and in one cell of its face, in LuPd, LuPd at 2.4 Å", "LaGa₂ ends, before relaxing and in one cell of its face, in Ga, La at 0.5 Å, Ga at 1.0 Å, Ga at 2.9 Å"], "other_endings": [], "bonding": "shortest distance across 2.58 Å (Ga–Pd, the film's atom first); contacts within 1.17 times their covalent radii and 0.7 Å of both atoms' shortest: Ga–Pd 5.1 per nm² at 2.58–2.97 Å, Ga–Lu 11.2 per nm² at 2.79–3.49 Å, La–Pd 4.1 per nm² at 2.97–3.59 Å, La–Lu 4.1 per nm² at 3.23–3.49 Å", "structure": {"cell_A": [[6.791, 4.802, 0.0], [-6.791, 9.604, 0.0], [0.0, 0.0, 38.4]], "symbols": "Lu Pd Lu Pd Lu Pd Lu Pd Lu Pd Lu Pd Lu Pd Lu Pd Lu Pd Lu Pd Lu Pd Lu Pd Lu Pd Lu Pd Lu Pd Lu Pd Lu Pd Lu Pd Lu Pd Lu Pd Lu Pd Lu Pd Lu Pd Lu Pd Lu Pd Lu Pd Lu Pd Lu Pd Lu Pd Lu Pd Ga La Ga Ga La Ga Ga La Ga Ga La Ga Ga La Ga Ga La Ga Ga La Ga Ga La Ga Ga La Ga Ga La Ga Ga La Ga Ga La Ga Ga La Ga Ga La Ga Ga La Ga Ga La Ga Ga La Ga Ga La Ga Ga La Ga Ga La Ga", "substrate_atoms": 60, "positions_from_the_learned_potential_A": [[3.39, 9.59, 7.24], [-1.7, 7.19, 7.51], [-3.4, 7.2, 9.73], [-1.7, 4.79, 9.58], [-3.4, 4.8, 12.08], [-1.7, 7.2, 12.08], [-3.44, 7.18, 14.43], [-1.63, 4.77, 14.48], [-3.36, 4.76, 16.75], [-1.68, 7.16, 16.55], [-3.4, 9.59, 7.24], [-1.7, 11.99, 7.51], [-3.4, 12.0, 9.73], [-1.7, 9.6, 9.58], [-3.4, 9.6, 12.08], [-1.7, 12.0, 12.08], [3.36, 2.46, 14.48], [-1.72, 9.64, 14.49], [-3.32, 9.51, 16.87], [-1.84, 12.08, 16.71], [-0.0, 14.39, 7.24], [1.7, 2.39, 7.51], [-0.0, 2.39, 9.73], [-5.09, 9.6, 9.58], [0.0, 0.0, 12.08], [1.7, 2.4, 12.08], [0.06, 2.41, 14.48], [-5.05, 9.59, 14.48], [0.1, 14.26, 16.78], [1.82, 2.27, 16.91], [-0.0, 4.79, 7.24], [1.7, 7.19, 7.51], [-0.0, 7.2, 9.73], [1.7, 4.79, 9.58], [-0.0, 4.8, 12.08], [1.7, 7.2, 12.08], [-0.0, 7.19, 14.4], [1.72, 4.87, 14.57], [0.06, 4.67, 17.03], [1.51, 7.34, 16.7], [-0.0, 9.59, 7.24], [1.7, 11.99, 7.51], [-0.0, 12.0, 9.73], [1.7, 9.6, 9.58], [-0.0, 9.6, 12.08], [-5.09, 7.2, 12.08], [-0.03, 11.99, 14.45], [1.62, 9.59, 14.51], [-0.09, 9.7, 16.9], [1.79, 11.86, 17.01], [3.39, 4.79, 7.24], [5.09, 7.19, 7.51], [3.39, 7.2, 9.73], [5.09, 4.79, 9.58], [3.4, 4.8, 12.08], [5.09, 7.2, 12.08], [3.42, 7.23, 14.42], [5.09, 4.85, 14.55], [3.42, 5.12, 16.95], [-1.51, 2.32, 16.75], [-2.53, 11.73, 31.16], [0.48, 11.09, 30.9], [5.33, 4.23, 30.47], [-0.77, 9.26, 28.62], [-2.7, 12.0, 27.97], [0.46, 11.12, 27.61], [-0.45, 12.41, 25.7], [-0.69, 9.15, 25.22], [-2.62, 11.88, 24.73], [1.56, 9.55, 22.81], [-0.37, 12.31, 22.3], [-0.72, 9.14, 21.93], [-1.53, 10.17, 19.65], [1.64, 9.44, 19.76], [-0.43, 12.29, 18.93], [2.57, 8.13, 31.16], [-1.22, 2.69, 30.9], [-3.16, 5.44, 30.47], [4.32, 5.66, 28.62], [2.4, 8.4, 27.97], [-1.24, 2.72, 27.61], [-2.15, 4.01, 25.7], [4.41, 5.55, 25.22], [2.48, 8.28, 24.73], [-0.1, 1.11, 22.81], [-2.07, 3.9, 22.36], [4.41, 5.53, 22.01], [3.64, 6.6, 19.86], [-0.15, 1.23, 19.69], [-2.0, 3.83, 19.06], [-5.92, 9.33, 31.16], [-2.92, 8.69, 30.9], [1.93, 1.83, 30.47], [-4.17, 6.86, 28.62], [-6.09, 9.6, 27.97], [-2.94, 8.72, 27.61], [-3.85, 10.01, 25.7], [-4.08, 6.75, 25.22], [-6.01, 9.48, 24.73], [-1.79, 7.09, 22.73], [-3.74, 9.87, 22.43], [-4.08, 6.73, 21.89], [-4.87, 7.85, 19.63], [-1.77, 7.05, 19.49], [-4.07, 10.17, 19.46], [-0.83, 5.73, 31.16], [2.18, 5.09, 30.9], [0.23, 7.84, 30.47], [0.93, 3.26, 28.62], [-1.0, 6.0, 27.97], [2.16, 5.12, 27.61], [1.25, 6.41, 25.7], [1.01, 3.14, 25.22], [-0.92, 5.88, 24.73], [3.31, 3.51, 22.81], [1.34, 6.32, 22.37], [1.01, 3.18, 22.06], [0.24, 4.34, 19.99], [3.36, 3.42, 19.66], [1.36, 6.36, 19.08]], "relaxed_positions_A": [[3.39, 9.59, 7.24], [-1.7, 7.19, 7.51], [-3.4, 7.2, 9.73], [-1.7, 4.79, 9.58], [-3.4, 4.8, 12.08], [-1.7, 7.2, 12.08], [-3.45, 7.17, 14.44], [-1.61, 4.78, 14.48], [-3.38, 4.78, 16.75], [-1.67, 7.15, 16.54], [-3.4, 9.59, 7.24], [-1.7, 11.99, 7.51], [-3.4, 12.0, 9.73], [-1.7, 9.6, 9.58], [-3.4, 9.6, 12.08], [-1.7, 12.0, 12.08], [3.36, 2.46, 14.5], [-1.71, 9.63, 14.47], [-3.33, 9.5, 16.85], [-1.83, 12.11, 16.73], [-0.0, 14.39, 7.24], [1.7, 2.39, 7.51], [-0.0, 2.39, 9.73], [-5.09, 9.6, 9.58], [0.0, 0.0, 12.08], [1.7, 2.4, 12.08], [0.07, 2.4, 14.48], [-5.04, 9.57, 14.47], [0.11, 14.27, 16.75], [1.84, 2.25, 16.9], [-0.0, 4.79, 7.24], [1.7, 7.19, 7.51], [-0.0, 7.2, 9.73], [1.7, 4.79, 9.58], [0.0, 4.8, 12.08], [1.7, 7.2, 12.08], [0.01, 7.19, 14.43], [1.73, 4.86, 14.57], [0.06, 4.67, 17.0], [1.51, 7.37, 16.72], [-0.0, 9.59, 7.24], [1.7, 11.99, 7.51], [-0.0, 12.0, 9.73], [1.7, 9.6, 9.58], [0.0, 9.6, 12.08], [-5.09, 7.2, 12.08], [-0.03, 11.99, 14.46], [1.6, 9.59, 14.52], [-0.1, 9.7, 16.92], [1.78, 11.86, 17.04], [3.39, 4.79, 7.24], [5.09, 7.19, 7.51], [3.39, 7.2, 9.73], [5.09, 4.79, 9.58], [3.4, 4.8, 12.08], [5.09, 7.2, 12.08], [3.42, 7.24, 14.43], [5.08, 4.86, 14.52], [3.43, 5.12, 16.92], [-1.51, 2.32, 16.74], [-2.56, 11.75, 31.22], [0.44, 11.11, 30.96], [5.29, 4.25, 30.53], [-0.81, 9.28, 28.68], [-2.73, 12.02, 28.03], [0.43, 11.14, 27.67], [-0.48, 12.43, 25.76], [-0.72, 9.17, 25.28], [-2.65, 11.9, 24.79], [1.49, 9.63, 22.91], [-0.4, 12.29, 22.32], [-0.69, 9.07, 21.88], [-1.54, 10.2, 19.71], [1.66, 9.39, 19.76], [-0.44, 12.31, 18.96], [2.53, 8.15, 31.22], [-1.25, 2.71, 30.96], [-3.2, 5.46, 30.53], [4.29, 5.68, 28.68], [2.36, 8.42, 28.03], [-1.27, 2.74, 27.67], [-2.18, 4.03, 25.76], [4.37, 5.57, 25.28], [2.44, 8.3, 24.79], [-0.18, 1.21, 22.94], [-2.11, 3.9, 22.41], [4.46, 5.43, 21.97], [3.58, 6.7, 20.03], [-0.16, 1.19, 19.69], [-1.99, 3.79, 19.03], [-5.96, 9.35, 31.22], [-2.95, 8.71, 30.96], [1.89, 1.85, 30.53], [-4.2, 6.88, 28.68], [-6.13, 9.62, 28.03], [-2.97, 8.74, 27.67], [-3.88, 10.03, 25.76], [-4.12, 6.77, 25.28], [-6.05, 9.5, 24.79], [-1.87, 7.18, 22.87], [-3.77, 9.89, 22.45], [-4.04, 6.68, 21.86], [-4.89, 7.84, 19.66], [-1.75, 7.03, 19.5], [-4.07, 10.14, 19.45], [-0.86, 5.75, 31.22], [2.14, 5.11, 30.96], [0.2, 7.86, 30.53], [0.89, 3.28, 28.68], [-1.03, 6.02, 28.03], [2.12, 5.14, 27.67], [1.21, 6.43, 25.76], [0.98, 3.16, 25.28], [-0.96, 5.9, 24.79], [3.24, 3.57, 22.92], [1.3, 6.34, 22.41], [1.06, 3.08, 21.97], [0.14, 4.41, 20.11], [3.33, 3.42, 19.67], [1.41, 6.26, 19.04]], "largest_force_eV_per_A": 0.077}, "run_times": ["structure search with the learned potential PET-MAD and D3 (120 atoms): 160 s on 16 vCPUs (AMD EPYC).", "r²SCAN+rVV10 relaxation of a slab in our DFT code, 2 runs (60 to 120 atoms): 285 to 3,509 s each on 16 vCPUs (Intel Xeon).", "r²SCAN+rVV10 single point of a slab in our DFT code, 2 runs (60 to 120 atoms): 444 to 3,016 s each on 16 vCPUs (Intel Xeon).", "r²SCAN+rVV10 relaxation of a slab in our DFT code (60 atoms): 113 s on 16 vCPUs (Intel Xeon).", "r²SCAN+rVV10 single point of a slab in our DFT code (60 atoms): 65 s on 16 vCPUs (Intel Xeon)."]}